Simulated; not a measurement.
{"formula": "Ag2Au6Zn3", "space_group": "C2/m", "property": "optical response and colour of a metal", "method": {"name": "r²SCAN", "program": "dft", "known_error": "In our tests on 21 metals, its reflectance near 633 nm missed the measured one by 4 percentage points in the median, but by 19 to 28 in copper, TiN and AuAl₂, and in an earlier test by 38 in VN."}, "notes": ["The spectrum is that of independent particles, without local fields or spin–orbit coupling. The free electrons' damping isn't calculated, but taken as 0.1 eV. The transitions between bands are smeared by 0.1 eV, and their lifetimes, which would smooth peaks and dips, are left out.", "A reflectance is a flat surface's at normal incidence, and the colour is that of its mirror reflection in daylight. They and ε are means over polarisations. The film is free-standing and has that mean ε, and the sunlight is AM1.5G. The sphere is far smaller than the wavelength, and a value for a range is a mean over photon energy.", "r²SCAN puts the filled d bands of Au too high, so any transitions from them begin too low, in a true metal by some tenths of an eV.", "The lowest plasmon is taken as the first energy at which ε₁ rises through zero with an ε₂ under 2, or under 5 if that zero is sharp."], "structure": {"cell": {"a": 9.6, "b": 3.656, "c": 10.772, "beta": 106}, "sites": [["Ag", "4i", 0.1929, 0, 0.2775], ["Au", "4i", 0.2927, 0, 0.9162], ["Au", "4i", 0.372, 0, 0.5433], ["Au", "4i", 0.4523, 0, 0.1875], ["Zn", "2a", 0, 0, 0], ["Zn", "4i", 0.0879, 0, 0.636]], "relaxed_in": "r²SCAN", "starting_structure": "a calculated one from the Alexandria database"}, "values": {"unscreened_plasma_energy_of_free_electrons_eV": 7.51, "least_unscreened_plasma_energy_over_polarisations_eV": 6.95, "polarisation_of_plasmon_and_onset": "in the direction in which the crystal conducts best", "lowest_plasmon_eV": null, "interband_onset_eV": null, "reflectance_percent": {"450 nm": 59, "550 nm": 77, "633 nm": 86, "650 nm": 87}, "permittivity_at_633_nm": {"ε1": -18, "ε2": 6.3}, "interband_ε2": {"0.5 eV": 69, "0.75 eV": 49, "1 eV": 39, "1.25 eV": 24, "1.5 eV": 13, "2 eV": 5.4, "3 eV": 6.5, "5 eV": 4.2}, "plasmonic_quality_−ε1/ε2_at_633_nm": 2.9, "colour_CIELAB": {"L*": 90, "a*": 1, "b*": 15, "C*": 15}, "sunlight_absorbed_by_an_opaque_piece_percent": 19, "daylight_through_a_10_nm_film_percent": 42, "width_of_hyperbolic_range_eV": 0.0, "absorption_of_a_small_sphere_in_water_um2_per_um3": {"400 to 700 nm": 26, "700 to 1350 nm": 1.5}, "mean_interband_ε2_from_800_to_2500_nm": 36}, "ground_state": {"method": "r²SCAN", "program": "dft", "energy_above_hull_meV_per_atom": 26, "magnetic_order": "none"}, "notes_on_the_results": {"notes": ["The free electrons' plasma energy is 7.51 eV (8.1 nearly perpendicular to the bc plane, 7.4 along b and 7.0 at 7° from c). The plasmon is given for light polarised in the direction in which the crystal conducts best. That polarisation's ε₁ first rises through zero at 5.80 eV, but with an ε₂ of 4.0 that is too damped to count as a plasmon. With such a loss a zero counts only if its width is under a fifth of its energy, and this one's width is more than that energy. That polarisation has no plasmon up to 22 eV.", "For light polarised in the direction in which the crystal conducts best, the ε₂ of the transitions between bands is already over 1 at 0.3 eV, the lowest energy that is looked at, so no onset is given.", "At 633 nm, depending on the polarisation, the reflectance runs from 85 to 88%, a contrast of 3 points.", "The absorption of a small sphere of it in water has no strong, clear peak between 0.5 and 5 eV, but rises to 90 μm² per μm³ by 5 eV. The sphere's plasmon needs ε₁ near −3.5 and a small ε₂.", "From 7.03 eV to 7.59 eV, ε₁ is negative for one polarisation and positive for another, and that is the widest of several such stretches. But to count as hyperbolic it has to be larger in size than ε₂ in both, and no such range is 0.05 eV wide. Within that stretch it comes nearest at 7.24 eV, where ε is −0.08 + 3.7i nearly perpendicular to the bc plane and 0.23 + 3.7i at 5° from c."]}, "run_times": {"this_property": ["r²SCAN single point with independent-particle optics (11 atoms, 400 k-points, 100-point k-mesh for the optics, 151 bands, k·p interpolation between the k-points): 56 s on 16 vCPUs (AMD EPYC)."]}}